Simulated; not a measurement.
{"formula": "Sr5Cu", "space_group": "Cm", "property": "Bader charges", "method": {"name": "r²SCAN, with Bader's analysis of the density", "program": "our DFT code", "known_error": "In our tests on over 100 crystals, our DFT code's and VASP's mean charges of an element differed by 0.01 e in the median, and by about 0.3 e at most, in perchlorates, where our DFT code's match a calculation with all the electrons."}, "notes": ["Sites are numbered by element in the order of the structure's list, and are given only where an element's atoms differ by 0.05 e or more.", "A Bader charge is not an oxidation state: in a salt it's usually smaller, and in an alloy it also counts how the atoms share the space.", "Our own script averages the atoms' charges, and gives any maximum of the density on a bond between two like atoms of a non-metal or metalloid to those atoms.", "The remaining notes are on the crystal's structure and ground state.", "r²SCAN can give a metal moments that are too large, or that the real one lacks, and can choose the wrong order."], "caution": "Some of these results are doubtful; see the notes after them.", "structure": {"cell": {"a": 14.133, "b": 4.175, "c": 9.911, "beta": 103.45}, "sites": [["Sr", "2a", 0, 0, 0], ["Sr", "2a", 0.0844, 0, 0.4229], ["Sr", "2a", 0.2993, 0, 0.2139], ["Sr", "2a", 0.3936, 0, 0.6221], ["Sr", "2a", 0.7, 0, 0.7953], ["Cu", "2a", 0.7543, 0, 0.4479]], "relaxed_in": "r²SCAN", "starting_structure": "a calculated one from the Alexandria database"}, "values": {"mean_charges_e": null}, "ground_state": {"method": "r²SCAN", "program": "our DFT code", "energy_above_hull_meV_per_atom": 69, "magnetic_order": "ferromagnetic", "kind_of_order_is_decided_in_this_method": false}, "notes_on_the_results": {"notes": ["A run for this analysis departs from the ground state's: a moment differs by 0.63 μB. So one of the two isn't converged, or they are in different states. For that reason its figures, which follow, don't count as the crystal's values.", "Bader charges, in e, as each element's mean: Sr +0.43 and Cu −2.17.", "Where an element's atoms differ, their charges by site are: Sr1 −0.40, Sr2 +0.76, Sr3 +0.79, Sr4 +0.65 and Sr5 +0.37.", "The atoms' regions have mean volumes, in Å³, of: Sr 46.0 and Cu 54.2.", "The remaining notes are on the crystal's structure and ground state.", "The magnetic order is undecided, since no order with opposed spins was tried."]}, "run_times": {"this_property": ["Our DFT code, r²SCAN single point with Bader charges, 2 runs (6 atoms, 400 k-points, spin-polarised): 3.8 to 4.9 min each on 16 vCPUs (AMD EPYC)."]}}